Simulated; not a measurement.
{"formula": "ZrTi2NiPd3As4", "space_group": "Pm", "property": "Bader charges", "method": {"name": "r²SCAN, with Bader's analysis of the density", "program": "our DFT code", "known_error": "In our tests on over 100 crystals, our DFT code's and VASP's mean charges of an element differed by 0.01 e in the median, and by about 0.3 e at most, in perchlorates, where our DFT code's match a calculation with all the electrons."}, "notes": ["Sites are numbered by element in the order of the structure's list, and are given only where an element's atoms differ by 0.05 e or more.", "A Bader charge is not an oxidation state: in a salt it's usually smaller, and in an alloy it also counts how the atoms share the space.", "Our own script averages the atoms' charges, and gives any maximum of the density on a bond between two like atoms of a non-metal or metalloid to those atoms.", "Electrons between the atoms, as in an electride, count as an atom's unless the density has a maximum there."], "values": {"mean_charges_e": {"Zr": 1.73, "Ti": 1.45, "Ni": -0.13, "Pd": -0.46, "As": -0.78}, "charges_of_unlike_sites_e": {"Pd1": -0.49, "Pd2": -0.45, "Pd3": -0.43, "As1": -0.74, "As2": -1.06, "As3": -0.7, "As4": -0.63}, "mean_basin_volumes_Å3": {"Zr": 13.5, "Ti": 10.6, "Ni": 12.7, "Pd": 18.1, "As": 20.5}}, "structure": {"cell": {"a": 6.37, "b": 3.838, "c": 7.511, "beta": 90.1}, "sites": [["Zr", "1a", 0, 0, 0], ["Ti", "1b", 0.083, 0.5, 0.3812], ["Ti", "1b", 0.5774, 0.5, 0.5007], ["Ni", "1a", 0.9117, 0, 0.6306], ["Pd", "1a", 0.3974, 0, 0.25], ["Pd", "1b", 0.174, 0.5, 0.7453], ["Pd", "1b", 0.6918, 0.5, 0.1186], ["As", "1a", 0.3046, 0, 0.569], ["As", "1a", 0.8022, 0, 0.334], ["As", "1b", 0.2908, 0.5, 0.0657], ["As", "1b", 0.7693, 0.5, 0.7898]], "relaxed_in": "r²SCAN", "starting_structure": "a calculated one from the Open Quantum Materials Database"}, "ground_state": {"method": "r²SCAN", "program": "our DFT code", "energy_above_hull_meV_per_atom": 13, "magnetic_order": "none"}, "run_times": {"this_property": ["Our DFT code, r²SCAN single point with Bader charges (11 atoms, 480 k-points): 27 s on 16 vCPUs (AMD EPYC)."]}}